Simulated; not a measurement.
{"formula": "Li2Ag2MgF6", "space_group": "C2/m", "property": "Bader charges", "method": {"name": "r²SCAN, with Bader's analysis of the density", "program": "our DFT code", "known_error": "In our tests on over 100 crystals, our DFT code's and VASP's mean charges of an element differed by 0.01 e in the median, and by about 0.3 e at most, in perchlorates, where our DFT code's match a calculation with all the electrons."}, "notes": ["A Bader charge is not an oxidation state: in a salt it's usually smaller, and in an alloy it also counts how the atoms share the space.", "Our own script averages the atoms' charges, and gives any maximum of the density on a bond between two like atoms of a non-metal or metalloid to those atoms.", "The remaining notes are on the crystal's structure and ground state.", "r²SCAN puts Cu's and Ag's filled d levels too high, so such a compound's gap is typically 1 to 2 eV too narrow, and can close."], "values": {"mean_charges_e": {"Li": 0.92, "Ag": 0.75, "Mg": 1.78, "F": -0.85}, "mean_basin_volumes_Å3": {"Li": 2.9, "Ag": 18.4, "Mg": 4.4, "F": 13.6}}, "structure": {"cell": {"a": 5.143, "b": 8.777, "c": 6.088, "beta": 109.1}, "sites": [["Li", "4g", 0, 0.3353, 0], ["Ag", "4h", 0, 0.174, 0.5], ["Mg", "2a", 0, 0, 0], ["F", "4i", 0.2524, 0, 0.8163], ["F", "8j", 0.2289, 0.1664, 0.1853]], "relaxed_in": "r²SCAN", "starting_structure": "a calculated one from the Alexandria database"}, "ground_state": {"method": "r²SCAN", "program": "our DFT code", "energy_above_hull_meV_per_atom": 41, "magnetic_order": "none"}, "run_times": {"this_property": ["Our DFT code, r²SCAN single point with Bader charges (11 atoms, 294 k-points): 16 s on 4 vCPUs (Intel Xeon)."]}}